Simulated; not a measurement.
{"property": "adsorption energy", "adsorbate": "H2O", "adsorbate_name": "water", "adsorbate_formula": "H2O", "surface": "bare rutile TiO₂(110)", "series": ["Adsorption of the hydrides of C, N, O and F on bare rutile TiO₂(110), changing the element", "Adsorption of water and the alcohols, ROH, on bare rutile TiO₂(110), changing the group R", "Adsorption of OHx on bare rutile TiO₂(110), changing the number of H", "Adsorption of oxidants on bare rutile TiO₂(110), changing the oxidant", "Adsorption of H2O on the bare (110) faces of rutile oxides, changing the metal", "Adsorption of H2O on bare TiO₂ and SrTiO₃, changing the form and face", "Adsorption of H2O on rutile TiO₂(110), changing how the surface is ended"], "definition": "The energy of the slab with one adsorbate, less those of the relaxed clean slab and the free adsorbate, so that a negative one means binding. It has no zero-point, thermal or spin–orbit term.", "method": "Plane-wave PAW DFT, with a dipole correction and Gaussian smearing of 0.01 eV, extrapolated to none. r²SCAN+rVV10 relaxed the slabs at a cutoff of 570 eV with a shifted 2×2 mesh. rev-vdW-DF2, RPBE-D3, HSE06-D3 and ωB97M-V are self-consistent single points on those structures, at 510 eV (570 for ωB97M-V). D3 is the dftd3 library's, with zero damping for RPBE and Becke–Johnson damping for HSE06. The free adsorbate is in a box, at Γ. The DFT code's cutoffs are the middle of a smooth edge, and its single points have its search for lower electronic states. The slab's runs have no spin, and that with the adsorbate was tested for a magnetic state.", "slab": "The slab was cut from the bulk crystal, with 3 trilayers, of which the lowest is held. Its back has split water, which stands in for the crystal below. Its cell has 78 O, 12 H and 36 Ti, and one adsorbate on one side, which is 0.87 per nm².", "search": "The learned potential PET-MAD with D3 proposed poses from 80 starts and 24 further moves. DFT took a few steps in 7 trials, and went on to relax 4. The search was for the whole molecule, and didn't look for its reactions, whose products may lie much lower. Starts were put in contact, so a barrier may lie between the gas and a structure here.", "known_errors": "Against 25 measured energies of small molecules on bare MgO, TiO₂ and ZnO, r²SCAN+rVV10 passed our check. It missed them by 0.12 eV on average (20% of their mean), always binding too strongly, and changes between like cases by 0.08 eV (23%). The other methods' errors in the energies were 9% in rev-vdW-DF2, 17% in RPBE-D3, 24% in HSE06-D3 and 19% in ωB97M-V. In 76 adsorptions of molecules on silicon and, less often, its oxide and nitride, mostly weak ones, the mean differences from our values corrected to CCSD(T) were 8% (0.05 eV) for r²SCAN+rVV10, 10% for rev-vdW-DF2, 12% for ωB97M-V, 15% for RPBE-D3 and 17% for HSE06-D3. In 70 random cases, two searches that were at least as thorough as this one differed by over 0.05 eV in five (by up to 1.2 eV, or about 50%), and in a sixth only one of them found a minimum with the molecule whole. So a lower structure is missed in a few per cent or more. In 25 cases, 1.3 to 2 times the area moved the energy by 0.02 eV on average (1%), and 0.19 at most. In 27 cases on nine crystalline faces, a slab half as thick again moved it by 0.01 eV on average (1%) and 0.08 at most, but on rutile TiO₂(110) the thickness moved it by up to 0.3 eV (12%).", "notes": ["Binding on this face swings with the number of layers. On the bare slab, split water is bound about 0.1 eV (8%) more strongly than the mean for six and seven layers, and NH₃ within 2% of it. The slab's highest filled level lies in its lower half, about 0.3 eV inside the upper half's gap."], "adsorption_energy_eV": {"r²SCAN+rVV10": -1.13, "rev-vdW-DF2": -0.97, "RPBE-D3": -0.85, "HSE06-D3": -1.06, "ωB97M-V": -1.11}, "agreement": "The 5 functionals agree on the sign. They span 0.28 eV, or 25% of r²SCAN+rVV10's value.", "log10_of_the_desorption_rate_per_s": {"about": "Only an estimate, which takes the binding energy for the barrier. Its prefactor of 1e15 per second is assumed, and could be off by two or three powers of ten. Each 0.1 eV of error in the energy is about another, and r²SCAN+rVV10 mostly binds too strongly, so the true rate is probably higher, and may lie outside the range. A reaction may come first.", "150 °C": {"r²SCAN+rVV10": 2, "range_over_the_functionals": [2, 5]}, "300 °C": {"r²SCAN+rVV10": 5, "range_over_the_functionals": [5, 8]}}, "in_r²SCAN+rVV10": {"geometry": {"about": "A bond here is a distance within 0.4 Å of the sum of two covalent radii, or 0.3 Å with H.", "binding": "Its O is bonded to 1 Ti of the surface. It donates 1 hydrogen bond.", "bonds_to_the_surface": {"adsorbate O (which had bonds to 2 H) to surface Ti (which had bonds to 5 O)": {"ang": [2.19], "bond_index_ICOBI": [0.29]}}, "hydrogen_bonds_ang": [{"adsorbate O–H···O": 1.88}], "height_of_its_lowest_O_over_the_outermost_O_ang": 0.82, "its_most_changed_bonds_free_and_adsorbed_ang": {"O–H": [[0.96, 0.985], [0.96, 0.963]]}, "angles_free_and_adsorbed_deg": {"at its bonded O": [[104.4], [107.8]]}, "largest_move_in_the_slab_but_for_H_ang": {"O": 0.14}, "shortest_distance_to_its_periodic_images_ang": 9.71}, "parts_of_the_energy_eV": {"straining_the_slab": 0.25, "straining_the_adsorbate": 0.03, "joining_the_two_in_those_shapes": -1.41}, "rVV10's_term_within_the_whole_eV": -0.15, "bader_charges_e": {"net_on_the_adsorbate's_atoms": 0.05, "at_its_closest_bonds_before_and_after": {"adsorbate O (which had bonds to 2 H)": [-1.14, -1.2], "surface Ti (which had bonds to 5 O)": [2.33, 2.37]}}, "dipole_of_the_free_adsorbate_debye": 1.84, "shift_of_the_vacuum_level_on_adsorption_eV": -0.47, "vibrations": {"about": "Harmonic and unscaled. The slab is fixed but for atoms bonded to the adsorbate (unless 6.5 or more times as heavy as their partner), so some modes are partly the slab's. The zero-point change is with all of it fixed. The adsorbed list has only modes with over 12% of their kinetic energy on the adsorbate. Modes against the surface are rough, and those under 100 cm⁻¹ aren't listed.", "free_per_cm": [3914, 3808, 1639], "adsorbed_per_cm": [3821, 3375, 1618, 799, 579, 388, 367, 364, 280, 250, 171, 156], "change_of_zero_point_energy_on_adsorption_eV": 0.11}, "structure": {"about": "In Å, from the slab's nearest atom, with z along the outward normal.", "cell_ang": [[10.972, 0.0, 0.0], [3.312, 10.46, 0.0], [0.0, 0.0, 27.0]], "adsorbate": ["O -1.50 2.20 0.82", "H -0.96 1.38 0.84", "H -2.27 2.07 1.39"], "nearest_atoms_of_the_slab": ["O 0.00 0.00 0.00", "Ti -1.83 2.52 -1.33", "O 0.12 2.40 -1.24", "O -2.33 0.60 -1.24", "O -1.35 4.37 -1.13", "O -3.75 2.60 -1.07", "Ti 1.28 0.77 -1.09", "Ti -1.12 -0.99 -1.09", "O 2.44 1.65 -0.01", "O -2.31 -1.83 -0.01", "O -3.74 5.11 0.00", "Ti 0.55 4.25 -1.45", "Ti -4.22 0.76 -1.46", "O 0.11 -0.15 -2.55"]}}, "orbital_levels_from_the_vacuum_eV": {"about": "A thin slab's edges differ from a thick crystal's, and may be those of either face. An empty level within 1.2 eV of the vacuum is left out.", "r²SCAN+rVV10": {"clean_slab_over_the_whole_zone": {"highest_filled": -7.53, "lowest_empty": -5.3}, "free_adsorbate": {"highest_filled": -7.59}, "clean_slab_on_the_mesh": {"highest_filled": -7.59, "lowest_empty": -5.22}, "with_the_adsorbate_on_the_mesh": {"highest_filled": -7.13, "lowest_empty": -4.74, "shares_of_those_on_the_adsorbate": [0.0, 0.0]}}, "HSE06": {"clean_slab_over_the_whole_zone": {"highest_filled": -8.26, "lowest_empty": -4.88}, "free_adsorbate": {"highest_filled": -8.68}, "clean_slab_on_the_mesh": {"highest_filled": -8.33, "lowest_empty": -4.82}, "with_the_adsorbate_on_the_mesh": {"highest_filled": -7.86, "lowest_empty": -4.34, "shares_of_those_on_the_adsorbate": [0.0, 0.0]}}}, "runs_below": "They are those on the slab with its adsorbate, and any that ran out of memory. The references' had like inputs, and are left out with their warnings. The first steps were stopped after six on purpose, which the DFT code can call a failure.", "run_times": ["search for poses with the learned potential PET-MAD-S 1.6.0 and D3 (129 atoms): 964 s on 16 vCPUs (AMD EPYC).", "r²SCAN+rVV10 first steps from several poses in the DFT code, 2 runs (129 atoms): 654 to 841 s each on 8 vCPUs (AMD EPYC).", "r²SCAN+rVV10 relaxation, 4 runs (129 atoms): 167 to 261 s each on 8 vCPUs (AMD EPYC, Intel Xeon).", "r²SCAN+rVV10 forces at displaced structures, for vibrations, in the DFT code (129 atoms): 1,966 s on 8 vCPUs (AMD EPYC).", "r²SCAN+rVV10 single point (129 atoms): 432 s on 16 vCPUs (AMD EPYC).", "rev-vdW-DF2 and RPBE single points (129 atoms): 128 s on 8 vCPUs (AMD EPYC).", "HSE06 single point (129 atoms): 28 s on one H200.", "ωB97M-V single point (129 atoms): 59 s on one H200."]}